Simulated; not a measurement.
{"formula": "Rb2HgCdBr6", "space_group": "C2/m", "property": "spin–orbit splittings at the band edges", "method": {"name": "r²SCAN with spin–orbit coupling", "program": "dft", "known_error": "In our tests on 11 semiconductors with no atom heavier than tellurium, r²SCAN's split-off energies were typically 5% under the measured ones (in Carrier and Wei, arXiv:cond-mat/0403409), while its gaps are usually too narrow, and its spin splittings have had only one test against measurement (Sakano et al., arXiv:1205.3005)."}, "notes": ["The bands, and so the gap, were made self-consistent with spin–orbit coupling, with no atom moved.", "The crystal has an inversion, which with time reversal keeps every level twofold, so no band's spins are split.", "Coordinates of k are in the reciprocal axes of the conventional cell.", "The remaining notes are on the crystal's structure and ground state.", "The gap of a halide in r²SCAN+rVV10 is typically 25 to 35% too narrow, by our tests."], "structure": {"cell": {"a": 10.504, "b": 11.453, "c": 7.41, "beta": 133.19}, "sites": [["Rb", "4g", 0, 0.2511, 0], ["Hg", "2c", 0, 0, 0.5], ["Cd", "2d", 0, 0.5, 0.5], ["Br", "4h", 0, 0.2591, 0.5], ["Br", "4i", 0.1752, 0, 0.3658], ["Br", "4i", 0.3179, 0, 0.0118]], "relaxed_in": "r²SCAN+rVV10", "starting_structure": "a calculated one from the Alexandria database"}, "values": {"r²SCAN_gap_without_the_coupling_eV": 1.27, "r²SCAN_gap_with_the_coupling_eV": 1.24, "valence_top_at": "zone-boundary point k = (0, 0, 0.5)", "conduction_bottom_at": "Γ", "valence_spin_splitting_meV": 0, "valence_spin_splitting_coefficient_α_eV_Å": 0, "conduction_spin_splitting_meV": 0, "conduction_spin_splitting_coefficient_α_eV_Å": 0}, "ground_state": {"method": "r²SCAN+rVV10", "program": "dft", "energy_above_hull_meV_per_atom": 36, "magnetic_order": "none"}, "notes_on_the_results": {"notes": ["Without the coupling, neither edge is a threefold level that lies clear of the other bands, so no split-off energy is given.", "The remaining notes are on the crystal's structure and ground state.", "The crystal's relaxation began in space group P-1 with 10 atoms in the primitive cell, and ended within 0.03 Å of the higher symmetry of space group C2/m."]}, "run_times": {"this_property": ["r²SCAN single point (10 atoms, 3×3×3 k-mesh): 19 s on 4 vCPUs (Intel Xeon).", "r²SCAN single point (10 atoms, 5×5×5 k-mesh): 14 s on 16 vCPUs (Intel Xeon).", "r²SCAN single point with band energies (10 atoms, 3×3×3 k-mesh, bands at 155 k-points): 13 s on 16 vCPUs (Intel Xeon).", "r²SCAN single point with band energies (10 atoms, 3×3×3 k-mesh, bands at 36 k-points): 15 s on 4 vCPUs (Intel Xeon).", "r²SCAN+SOC single point with band energies (10 atoms, 3×3×3 k-mesh, with a search for the band edges over many further k-points): 16 s on 16 vCPUs (Intel Xeon).", "Together these used 14 vCPU-minutes."]}}